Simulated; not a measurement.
{"formula": "KSb", "space_group": "P2_1/c", "property": "point defect", "of": {"defect": "Sb vacancy", "site": ["Sb", "4e", 0.3207, 0.5995, 0.2869]}, "method": {"name": "DD-RSH-CAM supercell at one k-point, with the atoms held where r²SCAN+rVV10 left them after a search in PBEsol, and corrected for its size", "program": "Our DFT code for the hybrid's energies, with VASP 6.6.1 for the search and the defect's orbitals, our DFT code for the band gap and the permittivities, and pydefect 0.10.1 for the correction", "known_error": "This sort of defect wasn't checked systematically, but donors' levels deeper than 0.1 eV were 0.4 eV from measured ones on average, and anion vacancies' 0.2 eV. Those checks against measurement, and any on this hybrid's levels in the notes, took its energies from VASP, and weren't repeated with our DFT code's, which are used here."}, "notes": ["Charges from +3 to −1 were calculated, in a supercell of 48 atoms whose images lie 10.0 Å apart. There, at one mean-value k-point, away from Γ, VASP relaxed 16 defect structures with PBEsol, and then, with r²SCAN+rVV10, the best at each charge that the defect held. A relaxation stops, often at its first step in the second functional, once it is predicted to gain under 4 meV more in the first or 8 meV in the second, and that gain is counted. One that runs out of steps may have up to 50 meV left. The size correction (after Kumagai and Oba) uses a static permittivity of 8.4 to 12.5 by axis. Of two sites it is on the one that is lowest at a charge of +1, by 0.00 eV in PBEsol. Its other charges were started only there, and on another site its levels may differ.", "Only the nearest neighbours are listed, so longer bonds may be left out.", "The remaining notes are on the crystal's structure and ground state.", "Without spin–orbit coupling, a narrow gap in r²SCAN+rVV10 of a compound of Sb, Te, Hg or Tl can be too wide as well as too narrow."], "caution": "The crystal's structure or ground state is in some doubt; see the notes after the results.", "structure": {"cell": {"a": 7.149, "b": 6.932, "c": 13.352, "beta": 115.02}, "sites": [["K", "4e", 0.2205, 0.0992, 0.3313], ["K", "4e", 0.2403, 0.6675, 0.5325], ["Sb", "4e", 0.3175, 0.1677, 0.6217], ["Sb", "4e", 0.3207, 0.5995, 0.2869]], "relaxed_in": "r²SCAN+rVV10", "starting_structure": "a measured one from the Crystallography Open Database"}, "values": {"host_band_gap_eV": 1.48, "stable_charges": [1, -1], "transition_levels": [{"charges": "+1/-1", "above_valence_band_eV": 0.99, "below_conduction_band_eV": 0.49}]}, "ground_state": {"method": "r²SCAN+rVV10", "program": "our DFT code", "energy_above_hull_meV_per_atom": 0, "magnetic_order": "none"}, "notes_on_the_results": {"notes": ["VASP then ran DD-RSH-CAM on three of the defect's structures and on the perfect cell, with the atoms held. Those are the states that were stable in r²SCAN or might become so, and the hybrid hasn't tested any other charge. The valence-band top is the perfect cell's highest level, moved by r²SCAN's step from its k-point to the true top, and the gap of 1.5 eV is DD-RSH-CAM's by our DFT code. These values leave out spin–orbit coupling, which narrows the ground state's gap by 0.03 eV. DD-RSH-CAM's share of exact exchange falls from 100% at short range to 14% at long range, which is the inverse of the crystal's electronic permittivity, and is half way between at 0.4 Å. Our DFT code then ran each of VASP's DD-RSH-CAM supercells again, with its own PAW files, starting from VASP's spins, and sought no other spin. The hybrid's energies and forces, the potentials for its size corrections and the perfect cell's levels are all our DFT code's. VASP's runs give only the shapes and heights of the defect's orbitals, which decide whether a state counts, and the atoms' shares of the spin.", "As the Fermi level rises through the gap, the defect's charge goes from +1 to −1. (+1/−1) lies 0.99 eV above the valence-band top and 0.49 eV below the conduction-band bottom. It takes more than one electron at once (negative U), and there the charge 0 lies 0.12 eV higher.", "Counting from the valence-band top, the study from r²SCAN+rVV10's energies, in HSE06's gap of 1.2 eV, has (+1/−1) at 0.75 eV. That puts (+1/−1) 0.48 eV below HSE06's conduction-band bottom.", "At a charge of +1, one Sb atom nearby moves 1.1 Å, to lie between two empty sites, and then has 2 Sb at 2.88 to 2.92 Å and 2 K at 3.49 Å, while one other Sb atom moves 1.0 Å towards the site. At a charge of −1, its 2 nearest Sb (at first 2.86 Å away) move about 0.1 Å outwards.", "The remaining notes are on the crystal's structure and ground state.", "Learned potentials relaxed some other structures of this formula and put them higher, and DFT didn't calculate them, so one may still be lower."]}, "run_times": {"this_property": ["Our DFT code, r²SCAN DFPT permittivity and Born charges with their ground state (16 atoms, 48 k-points, further k-points of its own for the field's response): 3.3 min on 16 vCPUs (Intel Xeon).", "Our DFT code, RPA@r²SCAN dielectric matrix at one q-point with its ground state (16 atoms, 2 k-points, 2,501 empty bands, 100 eV screening cutoff): 2.1 min on 16 vCPUs (AMD EPYC).", "Our DFT code, DD-RSH-CAM single point (16 atoms, 24 k-points): 1.7 min on 32 vCPUs (AMD EPYC).", "Our DFT code, DD-RSH-CAM's screened stand-in single point with band energies (16 atoms, 24 k-points, bands at 4 k-points): 3.4 min on 32 vCPUs (Intel Xeon).", "Our DFT code, r²SCAN single point (16 atoms, 18 k-points): 23 s on 4 vCPUs (Intel Xeon).", "Our DFT code, r²SCAN single point (16 atoms, 72 k-points): 11 s on 16 vCPUs (AMD EPYC).", "Our DFT code, r²SCAN single point with band energies, 3 runs (16 atoms, 48 k-points): from 7 s (bands at 33 k-points) to 18 s (bands at 91 k-points) on 16 vCPUs (AMD EPYC), summing to 34 s.", "Our DFT code, HSE06 single point with band energies (16 atoms, 24 k-points, bands at 4 k-points): 3.6 min on 32 vCPUs (AMD EPYC).", "Our DFT code, r²SCAN single point with band energies (16 atoms, 36 k-points, bands at 4 k-points): 18 s on 4 vCPUs (AMD EPYC).", "Our DFT code, r²SCAN DFPT Γ-point phonons, permittivity and Born charges with their ground state (16 atoms, 48 k-points, further k-points of its own for the field's response): 3.0 min on 16 vCPUs (AMD EPYC).", "pydefect, finite-size charge corrections, 19 runs: 2 to 4 s each on 4 vCPUs, summing to 49 s.", "Our DFT code, DD-RSH-CAM single point of a supercell, 4 runs (1 k-point): from 4.0 min (47 atoms) to 11 min (47 atoms, spin-polarised) on 4 vCPUs (Intel Xeon), summing to 26 min.", "Its runs, timed or not, include those on the perfect crystal, and the semilocal search for the defect's structures."]}}